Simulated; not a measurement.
{"material": "amorphous In₅₅Zn₄₅ oxide", "family": "amorphous oxide semiconductors", "design": {"base": "In", "second": "Zn", "second_percent": 45, "third": null, "third_percent": 0, "fourth": null, "fourth_percent": 0}, "nominal_atomic_percent": {"In": 24.18, "O": 56.04, "Zn": 19.78}, "method": "One cell of this glass, which learned potentials quenched from the melt and DFT then relaxed. One cell's values scatter about the glass's. Springs kept the hot anions from pairing. So fast a quench leaves more disorder than a real glass has, and the composition may really crystallise or unmix. VASP then calculated the cells in r²SCAN+rVV10 at one k-point, without spin. A cell counts as relaxed if no force is over 0.15 eV/Å. A learned potential proposes how the ions follow a strain or a field, and directions in which it slides are pinned. That can leave one cell's modulus a fifth too high. The moduli are Voigt's averages, an upper bound. Neighbours are counted within 1.32 times the cation's usual distance to its three nearest anions, and their means are over the cations. The mean bond length averages each kind of bond's median. The formation energy is from the elements' crystals and molecules, whose runs had their own cutoff and k-meshes, with no correction. The electrons' responses are plain r²SCAN's. ε∞ is from our DFT code, by perturbation theory on a 3×3×3 mesh, with the cells as VASP had relaxed them. The ions' part of κ is VASP's, with Born charges from a finite field at one k-point. The spectrum is VASP's, of independent electrons on a 3×3×3 mesh, with the empty bands raised by HSE06's shift. Tauc's line is fitted where α is 30,000 to 200,000 per cm, and no gap is given where it ends well below the cells' lowest transitions. The index is at 633 nm, from our DFT code's ε∞, with that spectrum's dispersion.", "check_against_measurements": {"summary": "Against measurements on dense films and bulk glasses of oxides and oxynitrides, this method's mean error, and its root-mean-square error in a change, were: density 1% low and 5% (45 cases); Young's modulus 18% low and 21% (29 cases); index 1% high and 3% (34 cases); dielectric constant κ 3% low and 37% (76 cases); Tauc gap 13% low and 23% (31 cases, and 1 with no value). Over amorphous materials of all sorts, they were 1% high and 2% for 50 bond lengths, and 1% high and 13% for 53 coordination numbers. No formation energy or thermal conductivity was compared. Those cases had ε∞ from VASP's finite field at one k-point, so the index and κ with our DFT code's ε∞ haven't been compared with measurements.", "properties": {"density": {"bar": "met", "least_change_taken_as_resolved": "12%"}, "Young's modulus": {"bar": "missed, with an error in a change of 21% (23% among films), against a bar of 11% and 64% for predicting no change", "least_change_taken_as_resolved": "26%"}, "refractive index": {"bar": "missed, with an error in a change of 4.1% among films, against a bar of 3.5% and 19% for predicting no change", "least_change_taken_as_resolved": "7%"}, "dielectric constant κ": {"bar": "missed, with an error in a change of 37% (45% among films), against a bar of 15% and 90% for predicting no change", "least_change_taken_as_resolved": "57%"}, "mean bond length": {"bar": "missed, with an error in a change of 2.7% among films, against a bar of 2% and 22% for predicting no change", "least_change_taken_as_resolved": "4%"}, "mean coordination number": {"bar": "missed, with an error in a change of 13% (15% among films), against a bar of 10% and 69% for predicting no change", "least_change_taken_as_resolved": "17%"}}}, "atoms_in_the_cell": {"In": 24, "O": 56, "Zn": 20}, "density_g_per_cm3": 6.444, "youngs_modulus_gpa": 94.907, "mean_coordination": 5.023, "mean_bond_length_angstrom": 2.102, "formation_energy_ev_per_atom": -1.668, "static_dielectric_constant": 16.891, "refractive_index": 2.249, "bulk_modulus_gpa": 86.784, "shear_modulus_gpa": 36.012, "electronic_dielectric_constant": 4.597, "hse06_gap_between_levels_at_gamma_ev": 1.92, "failures": [], "structure_from_the_learned_potential": {"cubic_cell_side_angstrom": 10.889, "positions_angstrom": {"In": [[0.408, 10.598, 2.178], [9.957, 5.796, 7.487], [1.809, 0.964, 6.185], [8.971, 8.435, 2.145], [5.747, 8.67, 1.99], [10.693, 9.408, 5.362], [6.533, 4.639, 5.233], [7.001, 9.651, 4.694], [3.028, 10.084, 4.047], [10.644, 8.208, 9.637], [1.891, 0.277, 9.411], [4.159, 7.132, 4.495], [3.719, 8.428, 9.728], [8.779, 1.581, 5.33], [1.897, 5.337, 9.215], [4.97, 1.666, 4.9], [7.873, 10.543, 7.673], [10.302, 2.9, 0.119], [5.195, 0.476, 10.145], [10.628, 2.556, 7.997], [0.958, 6.762, 4.089], [3.98, 2.943, 7.722], [7.369, 8.195, 9.755], [3.123, 3.909, 3.802]], "O": [[1.571, 9.23, 10.168], [9.36, 4.596, 0.975], [5.198, 3.516, 3.829], [2.113, 1.908, 8.084], [6.89, 10.254, 9.583], [0.997, 0.29, 4.248], [7.496, 5.094, 3.474], [10.833, 2.118, 5.997], [1.053, 3.788, 3.877], [3.768, 0.112, 5.872], [7.875, 7.912, 3.922], [9.186, 2.292, 3.418], [5.495, 2.165, 8.99], [8.905, 6.839, 9.145], [0.84, 4.469, 7.458], [1.17, 4.192, 10.809], [5.568, 7.191, 9.338], [5.782, 3.123, 6.475], [9.75, 4.038, 9.087], [3.045, 2.776, 5.722], [7.035, 4.406, 9.228], [6.402, 9.439, 6.73], [2.891, 6.718, 10.597], [3.85, 10.371, 8.826], [10.118, 5.892, 3.283], [1.764, 6.495, 2.161], [10.524, 7.589, 0.73], [8.452, 1.835, 0.167], [2.698, 5.669, 4.851], [8.448, 1.702, 7.476], [4.855, 6.739, 2.449], [1.029, 10.005, 7.0], [8.917, 10.358, 5.745], [3.889, 4.884, 8.549], [5.946, 1.558, 1.001], [10.838, 1.229, 9.629], [6.851, 0.894, 4.819], [7.334, 7.571, 0.94], [2.275, 9.688, 2.048], [9.232, 9.56, 9.011], [10.598, 7.271, 5.846], [2.301, 8.306, 4.931], [5.509, 6.322, 5.834], [8.522, 5.092, 6.116], [4.636, 9.578, 0.504], [9.561, 10.287, 1.141], [5.965, 4.529, 0.734], [3.577, 7.989, 7.58], [7.264, 10.036, 2.519], [0.799, 6.952, 8.362], [0.645, 1.785, 1.582], [3.116, 1.24, 10.863], [3.422, 3.911, 1.736], [10.696, 8.837, 3.352], [4.95, 9.052, 3.964], [3.8, 1.017, 3.206]], "Zn": [[3.617, 0.181, 1.496], [2.234, 2.76, 0.775], [0.057, 5.739, 1.392], [5.214, 3.082, 1.913], [3.443, 5.831, 1.368], [4.544, 9.707, 7.109], [6.854, 2.941, 10.626], [9.115, 4.186, 2.94], [5.404, 5.271, 9.91], [8.562, 5.185, 10.155], [7.082, 2.989, 7.943], [1.238, 3.974, 5.736], [8.803, 6.435, 4.679], [6.624, 5.849, 1.974], [9.235, 0.173, 10.274], [1.755, 8.127, 6.974], [1.64, 8.095, 1.052], [0.268, 2.135, 3.518], [7.715, 0.808, 1.717], [4.817, 6.494, 7.572]]}}, "structure_relaxed_by_dft": {"cubic_cell_side_angstrom": 10.852, "positions_angstrom": {"In": [[0.424, 10.539, 2.129], [9.907, 5.786, 7.464], [1.783, 0.979, 6.152], [8.999, 8.319, 2.126], [5.77, 8.654, 1.993], [10.661, 9.377, 5.343], [6.505, 4.601, 5.214], [6.995, 9.623, 4.665], [3.014, 10.048, 4.032], [10.61, 8.205, 9.623], [1.868, 0.273, 9.36], [4.136, 7.108, 4.486], [3.713, 8.41, 9.698], [8.73, 1.612, 5.295], [1.878, 5.341, 9.187], [4.93, 1.671, 4.892], [7.87, 10.512, 7.625], [10.249, 2.866, 0.113], [5.196, 0.48, 10.121], [10.563, 2.545, 7.955], [0.933, 6.743, 4.072], [3.954, 2.939, 7.707], [7.343, 8.175, 9.707], [3.079, 3.913, 3.783]], "O": [[1.586, 9.202, 10.14], [9.314, 4.556, 0.971], [5.159, 3.522, 3.83], [2.091, 1.911, 8.054], [6.917, 10.253, 9.566], [0.977, 0.284, 4.222], [7.479, 5.039, 3.466], [10.772, 2.13, 5.938], [0.998, 3.806, 3.841], [3.739, 0.119, 5.856], [7.84, 7.868, 3.887], [9.102, 2.224, 3.33], [5.472, 2.184, 8.99], [8.869, 6.829, 9.102], [0.822, 4.46, 7.451], [1.145, 4.218, 10.81], [5.546, 7.172, 9.318], [5.744, 3.102, 6.468], [9.704, 4.023, 9.069], [3.002, 2.778, 5.688], [7.001, 4.415, 9.2], [6.397, 9.399, 6.707], [2.887, 6.699, 10.573], [3.856, 10.349, 8.794], [10.065, 5.917, 3.215], [1.819, 6.45, 2.199], [10.542, 7.483, 0.712], [8.405, 1.821, 0.198], [2.665, 5.648, 4.885], [8.425, 1.712, 7.441], [4.869, 6.724, 2.459], [1.011, 9.993, 7.002], [8.891, 10.346, 5.69], [3.865, 4.876, 8.535], [5.909, 1.539, 1.04], [10.772, 1.214, 9.588], [6.815, 0.912, 4.796], [7.333, 7.528, 0.927], [2.298, 9.642, 2.038], [9.228, 9.532, 8.913], [10.491, 7.231, 5.815], [2.268, 8.285, 4.937], [5.496, 6.29, 5.808], [8.502, 5.004, 6.089], [4.651, 9.542, 0.499], [9.589, 10.13, 1.063], [5.927, 4.52, 0.746], [3.579, 7.961, 7.555], [7.282, 10.025, 2.518], [0.792, 6.953, 8.326], [0.634, 1.765, 1.565], [3.101, 1.235, 10.81], [3.398, 3.894, 1.731], [10.691, 8.789, 3.34], [4.933, 9.031, 3.96], [3.758, 1.038, 3.205]], "Zn": [[3.632, 0.196, 1.492], [2.226, 2.75, 0.757], [0.143, 5.637, 1.354], [5.185, 3.069, 1.924], [3.488, 5.81, 1.362], [4.536, 9.678, 7.075], [6.822, 2.942, 10.616], [9.104, 4.168, 2.917], [5.361, 5.25, 9.888], [8.525, 5.189, 10.138], [7.059, 2.989, 7.933], [1.218, 4.007, 5.713], [8.764, 6.396, 4.671], [6.638, 5.833, 1.969], [9.122, 0.15, 10.246], [1.763, 8.115, 6.967], [1.673, 8.032, 1.052], [0.259, 2.117, 3.503], [7.706, 0.9, 1.835], [4.823, 6.473, 7.547]]}}, "run_times": ["melt and quench on the learned potential PET-MAD-S 1.6, 6 runs (98 to 100 atoms): 5,509 to 9,706 s each on 4 vCPUs (AMD EPYC, Intel Xeon).", "r²SCAN response to a field in our DFT code, 4 runs (98 to 100 atoms): 29 to 33 s each on one H100."]}